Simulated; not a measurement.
{"formula": "Mg2Pd4AuTe", "space_group": "R-3m", "property": "orbital make-up of the electronic states", "method": {"name": "r²SCAN, with Löwdin's projections of the states", "program": "our DFT code", "known_error": "In our tests on 61 crystals, our DFT code and VASP agreed within 0.05 eV on a centre and 1 point on a share nine times in ten, but another choice of orbitals often changes a share by 10 to 60% of itself, and typically moves a centre by 0.1 eV, or by 0.3 for an early metal's d and 0.7 for a metal's p."}, "notes": ["Our DFT code projects the states on free atoms' orbitals, made orthogonal by Löwdin's method, and our own script averages over energy, so counts and shares are approximate.", "A shell's centre is the mean energy of the middle 80% of its filled states, over all its element's atoms, and its marks are the means around their 10% and 90% points. Its count includes its share of the bonds, so a formally empty shell has one too.", "Energies are from the Fermi level, and states are counted down to −12 eV, or −17 for Te 5s and Te 5p. A shell may have gaps between its marks, so its centre is a mean and needn't be a level. Weight in a distant band can pull a mark far out, and the centre too.", "Densities of states are of both spins, and are converged to about 5%, except beside narrow peaks and in dips. Those at the Fermi level are averaged over about 0.1 eV, so beside a steep edge they take in its tail.", "These states are calculated without spin–orbit coupling, which would split Au 5d and Te 5p."], "caution": "Some of these results are doubtful; see the notes after them.", "values": {"filled_shells": {"Pd 4d": {"electrons_per_atom": 9.5, "centre_eV": -2.97, "lower_mark_eV": -5.0, "upper_mark_eV": -1.5}, "Au 5d": {"electrons_per_atom": 9.8, "centre_eV": -4.36, "lower_mark_eV": -5.4, "upper_mark_eV": -2.0}, "Te 5s": {"electrons_per_atom": 1.8, "centre_eV": -12.67, "lower_mark_eV": -13.5, "upper_mark_eV": -4.5}, "Te 5p": {"electrons_per_atom": 4.3, "centre_eV": -5.0, "lower_mark_eV": -6.9, "upper_mark_eV": -0.7}}, "states_at_the_fermi_level_per_eV_per_atom": 0.29, "mean_states_per_eV_per_atom_in_ranges_from_the_fermi_level": {"−1.5 to 0 eV": 0.46, "−0.3 to 0 eV": 0.25, "0 to 0.3 eV": 0.31, "0 to 1.5 eV": 0.29}, "shares_at_the_fermi_level_percent": {"Pd 4d": 33, "Te 5p": 15, "Te 5s": 3, "Au 5d": 2, "the rest": 47}, "states_at_the_fermi_level_per_eV_per_atom_of_its_element": {"Pd 4d": 0.19, "Au 5d": 0.057, "Te 5s": 0.06, "Te 5p": 0.35}}, "structure": {"cell": {"a": 4.553, "c": 22.343}, "sites": [["Mg", "6c", 0, 0, 0.2582], ["Pd", "6c", 0, 0, 0.128], ["Pd", "6c", 0, 0, 0.3771], ["Au", "3a", 0, 0, 0], ["Te", "3b", 0, 0, 0.5]], "relaxed_in": "r²SCAN", "starting_structure": "a calculated one from the Alexandria database"}, "ground_state": {"method": "r²SCAN", "program": "our DFT code", "energy_above_hull_meV_per_atom": 89, "magnetic_order": "none"}, "notes_on_the_results": {"notes": ["Within 1.5 eV of the Fermi level the density of states, per eV and atom and averaged over about 0.1 eV, is highest (0.91) at the lower end of that range. Within 1.5 eV of the Fermi level it is lowest (0.24) at −0.15 eV.", "The rest of the states lies in shells that aren't named, such as most elements' outer s, or in no orbital, as between the atoms. At the Fermi level it is so large that the named shells are a poor description. Most metals' empty p shells aren't projected on, so their neighbours' counts and shares take in part of that weight."]}, "run_times": {"this_property": ["Our DFT code, r²SCAN single point with density of states (8 atoms, 9×9×9 k-mesh, 17×17×17 k-mesh for the density of states): 24 s on 16 vCPUs (AMD EPYC)."]}}